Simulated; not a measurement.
{"formula": "Y", "space_group": "P6_3/mmc", "property": "the elastic constants, and the bulk, shear and Young's moduli", "method": {"name": "small strains, starting from the crystal as relaxed in vdW-DF3-opt2", "program": "VASP 6.6.1", "run_in": "vdW-DF3-opt2", "as_run": ["These runs relaxed the crystal again, and strained it, with the PAW file Y_sv.", "VASP strained the relaxed crystal, in vdW-DF3-opt2."], "in_general": "The cell is strained slightly along each independent direction, its atoms are relaxed, and the elastic constants are read from the stresses, in the ground state's own method and magnetic order. The moduli are Hill's means for a dense polycrystal at 0 K. They say how a perfect crystal gives at first, and nothing of when it yields or breaks. Our DFT code, VASP or ABINIT gives the forces and stresses, and our own scripts fit the constants to them. Outside our DFT code they also relax the atoms, and they correct VASP's stress for its cutoff."}, "notes": ["VASP strained the relaxed crystal, in vdW-DF3-opt2."], "values": {"bulk_modulus_in_GPa": 42, "shear_modulus_in_GPa": 26, "Young's_modulus_in_GPa": 65}, "structure": {"cell": {"a": 3.612, "c": 5.605}, "sites": [["Y", "2c", "1/3", "2/3", 0.25]], "relaxed_in": "vdW-DF3-opt2", "starting_structure": "a measured one from the Crystallography Open Database"}, "notes_on_the_results": {"notes": ["Elastic constants in GPa (atoms relaxed under strains of about 2%, x along a and y in the plane of a and b): C₁₁ = 75.6, C₁₂ = 24.2, C₁₃ = 24.5, C₃₃ = 84.8, C₄₄ = 25.5.", "A polycrystal, by Hill's mean: bulk modulus 42.4 GPa, shear modulus 26.1 GPa, Young's modulus 65.1 GPa, Poisson's ratio 0.24.", "These runs relaxed the crystal again, and strained it, with the PAW file Y_sv. The structure given here is from a relaxation with Y_sv_GW, and its volume is 0.4% larger than theirs."]}, "run_times": {"this_calculation": ["VASP, vdW-DF3-opt2 single point for the elastic constants, 7 runs (light settings): from 18 s (2 atoms, 847 k-points) to 1.7 min (4 atoms, 378 k-points, spin-polarised) on 16 vCPUs, summing to 5.3 min.", "VASP, vdW-DF3-opt2 relaxation for the elastic constants, 2 runs (2 atoms, 4 steps): 54 s (847 k-points) and 2.6 min (2,250 k-points) on 16 vCPUs.", "The learned potential PET-OMat, finite-difference Hessian to precondition DFT's relaxation for the elastic constants, 5 runs (2 atoms): 1 to 14 s each on 4 vCPUs (AMD EPYC), summing to 39 s.", "VASP, vdW-DF3-opt2 relaxation in a fixed cell for the elastic constants, 4 runs (2 atoms, 7,935 k-points): from 82 s (1 step) to 12 min (3 steps) on 16 vCPUs, summing to 27 min.", "Together these used 9.6 vCPU-hours."]}}